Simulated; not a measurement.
{"formula": "K2PdPuO6", "space_group": "I4/mmm", "property": "relaxed structure and formation energy", "method": {"name": "r²SCAN", "program": "dft", "known_error": "On compounds of Pa to Cm in our tests, with or without rVV10, it missed over 50 measured formation enthalpies by 0.07 to 0.08 eV per atom and 147 volumes by 2.2% on average."}, "notes": ["A learned potential took the relaxation's first steps, and DFT finished it. No distortion of lower symmetry was looked for, except any that an order of spins or orbitals brings, so the crystal may be unstable against one.", "The values with spin–orbit coupling rest on a further run, with no atom moved and the spins started along c. All the others leave it out. With Pa to Cm we haven't tested the coupling's effect on the formation energy against measurement, and it can differ much between functionals and between programs.", "The hull is built from a list of measured and predicted phases of these elements, in the same method. Most of those were relaxed by a learned potential and then loosely by DFT, which in a few left the potential's cell as it was.", "In our tests the cohesive energies of 22 transition metals missed by 0.4 eV per atom on average, and a compound carries its elements' errors in proportion.", "In our tests the cohesive energies of Th to Cm missed by up to 1 eV per atom.", "The density takes Pu's mass number as 244.", "The states at the Fermi level are averaged over about 0.1 eV.", "A label such as O1 counts that element's sites, in the structure's order.", "The formation energy is relative to bcc K, fcc Pd (ferromagnetic in r²SCAN, unlike the real metal; the moments lower that metal by about 10 meV per Pd atom), distorted δ-Pu (not its usual form, antiferromagnetic in r²SCAN, unlike the real metal) and O₂ molecules.", "Our list of phases has no other structure of this formula, so none was compared.", "A partly filled 5f shell has several states in r²SCAN, and a calculation can end in one that is up to 0.1 eV per atom above the lowest, with another gap and another ranking of the magnetic orders.", "The moments on plutonium are the spins alone, without the orbital moment, which opposes the spin and is usually as large or larger. The real moments on plutonium, and their order, may be quite different, or they may vanish.", "Plutonium has no stable isotope, so this crystal is radioactive.", "Without a U, r²SCAN can turn an insulating oxide or halide with moments into a metal.", "r²SCAN can give a metal moments that are too large, or that the real one lacks, and can choose the wrong order."], "caution": "Some of these results are doubtful; see the notes after them.", "structure": {"cell": {"a": 5.687, "c": 9.377}, "sites": [["K", "4d", 0, 0.5, 0.25], ["Pd", "2a", 0, 0, 0], ["Pu", "2b", 0, 0, 0.5], ["O", "4e", 0, 0, 0.3037], ["O", "8h", 0.241, 0.241, 0]], "relaxed_in": "r²SCAN", "before_relaxation": {"source": "a calculated one from the Alexandria database", "space_group": "I4/mmm", "cell": {"a": 5.73, "c": 9.81}, "sites": [["K", "4d", 0, 0.5, 0.25], ["Pd", "2a", 0, 0, 0], ["Pu", "2b", 0, 0, 0.5], ["O", "4e", 0, 0, 0.3083], ["O", "8h", 0.2424, 0.2424, 0]]}}, "values": {"formation_energy_eV_per_atom": -1.808, "energy_above_hull_meV_per_atom": 92, "cohesive_energy_eV_per_atom": 4.42, "band_gap_eV": 0.0, "states_at_fermi_level_per_eV_per_atom": 0.3, "unenhanced_sommerfeld_coefficient_mJ_per_K2_per_mol_of_atoms": 0.7, "density_g_per_cm3": 5.75, "volume_Å3_per_atom": 15.16, "magnetic_order": "ferrimagnetic", "kind_of_order_is_decided_in_this_method": true, "net_moment_μB_per_formula_unit": 1.0, "formation_energy_with_spin_orbit_eV_per_atom": -1.867, "band_gap_with_spin_orbit_eV": 0.0, "states_at_fermi_level_with_spin_orbit_per_eV_per_atom": 0.34, "dimensions_of_bonding": 3, "is_polar": false, "nearest_neighbours_Å": {"Pu–O": 1.84, "Pd–O": 1.94, "K–O": 2.89}, "neighbours": {"K": "12 O (4 at 2.89 and 8 at 3.09 Å) [distorted KO₁₂ cuboctahedron]", "Pd": "4 O at 1.94 Å [PdO₄ square]", "Pu": "6 O (2 at 1.84 and 4 at 2.08 Å, the nearest two 180° apart) [PuO₆ octahedron, uneven bonds]", "O1": "1 Pu at 1.84 Å and 4 K at 2.89 Å", "O2": "1 Pd at 1.94 Å, 1 Pu at 2.08 Å and 4 K at 3.09 Å"}, "shortest_distances_of_other_pairs_Å": {"K–Pd": 3.69, "K–Pu": 3.69}, "lowest_mixture_of_other_formulas": [{"formula": "K2Pd3O7", "space_group": "Pnma", "share_of_atoms": 0.4, "formation_energy_eV_per_atom": -0.888, "structure_is_by_analogy": true}, {"formula": "K2Pu2O7", "space_group": "P-1", "share_of_atoms": 0.367, "formation_energy_eV_per_atom": -2.639, "structure_is_by_analogy": true}, {"formula": "K2PuO4", "space_group": "I4/mmm", "share_of_atoms": 0.233, "formation_energy_eV_per_atom": -2.475, "structure_is_from": "the Materials Project"}], "energy_above_that_mixture_meV_per_atom": 92}, "notes_on_the_results": {"notes": ["Through its 4 O, Pd shares corners with 4 Pu. Through its 6 O, Pu shares corners with 4 Pd. That count leaves out K.", "In its magnetic order, a distortion shifts atoms by up to 0.03 Å, which is averaged out in the structure that is given. Before that averaging, Pd has 4 O (2 at 1.92 and 2 at 1.95 Å); half of Pu has 6 O (2 at 1.83 and 4 at 2.10 Å) and half has 6 O (2 at 1.85 and 4 at 2.07 Å).", "It has no gap, as the valence and conduction bands overlap, by at least 0.24 eV. r²SCAN puts the filled 5f levels of plutonium too high and the empty ones too low, which can close a gap, and then makes its magnetic order unreliable.", "With spin–orbit coupling it has no gap, as the valence and conduction bands, of both spins together, overlap by at least 0.21 eV. Without it there is none, as they overlap by at least 0.24 eV. The two overlaps come from different k-points, so a change in them needn't all be the coupling's."]}, "run_times": {"relaxation_and_ground_state": ["The learned potential PET-OMat, first guess at the structure, which DFT may not use (10 atoms): 9 s on 4 vCPUs (Intel Xeon).", "r²SCAN single point, 14 runs: from 13 s (10 atoms, 200 k-points, light settings) to 37 s (20 atoms, 100 k-points, spin-polarised, light settings) on 4 vCPUs (Intel Xeon), summing to 6.0 min.", "r²SCAN single point, 19 runs (spin-polarised): from 11 s (10 atoms, 5×5×5 k-mesh, light settings) to 4.9 min (40 atoms, 64 k-points, light settings) on 16 vCPUs, summing to 21 min.", "r²SCAN relaxation, 4 runs (spin-polarised): from 30 s (10 atoms, 245 k-points, 5 steps) to 3.0 min (20 atoms, 128 k-points, 8 steps) on 16 vCPUs (Intel Xeon), summing to 5.7 min.", "r²SCAN single point with band energies, 4 runs (20 atoms, 300 k-points, spin-polarised): from 62 s (bands at 33 k-points) to 2.1 min (bands at 20 k-points) on 16 vCPUs (Intel Xeon), summing to 5.7 min.", "r²SCAN single point with density of states (20 atoms, 64 k-points, 512-point k-mesh for the density of states, spin-polarised): 46 s on 16 vCPUs (Intel Xeon).", "r²SCAN+SOC single point with density of states (20 atoms, 64 k-points, 512-point k-mesh for the density of states): 5.4 min on 16 vCPUs (Intel Xeon).", "r²SCAN+SOC single point with band energies (20 atoms, 64 k-points, bands at 17 k-points): 3.9 min on 16 vCPUs (Intel Xeon).", "Together these used 12 vCPU-hours."]}}